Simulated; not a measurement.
{"formula": "Cu2NiPaO6", "space_group": "C2/c", "property": "relaxed structure and formation energy", "method": {"name": "r²SCAN+U (U = 3 eV on Cu and 2.4 eV on Ni)", "program": "dft", "known_error": "On oxides, oxysalts and halides of mono- and divalent Cu in our tests, each left out of the fit of its elements' energies, it missed measured formation enthalpies by 0.02 eV per atom on average."}, "notes": ["A learned potential took the relaxation's first steps, and DFT finished it. No distortion of lower symmetry was looked for, except any that an order of spins or orbitals brings, so the crystal may be unstable against one.", "The values with spin–orbit coupling rest on a further run, with no atom moved and the spins started along c. All the others leave it out. With Pa to Cm we haven't tested the coupling's effect on the formation energy against measurement, and it can differ much between functionals and between programs.", "The hull is built from a list of measured and predicted phases of these elements, in the same method. Most of those were relaxed by a learned potential and then loosely by DFT, which in a few left the potential's cell as it was.", "The energies of the metals with a U, and of O₂, F₂ and Cl₂, each have a shift that is fitted to measured formation enthalpies.", "A label such as O1 counts that element's sites, in the structure's order.", "Our list of phases has no other structure of this formula, so none was compared.", "Few compounds of Pa have been made, so a missing competing phase is likelier than usual.", "Protactinium has no stable isotope, so this crystal is radioactive.", "Its gap is called direct or indirect in the zone of the magnetic cell, which is twice as large as the crystal's primitive cell and folds its bands.", "In our tests on ten oxides and oxychlorides of divalent Cu, the gap in r²SCAN with a U missed measured ones by 0.4 eV on average, and was from 1.0 too narrow to 0.4 too wide.", "r²SCAN+U can choose the wrong magnetic order, or give one to a crystal that really has none.", "Where Cu is beyond divalent, the gap and the moments can be false: r²SCAN with a U gave both to LaCuO₃, whose films are paramagnetic metals (Wang et al., arXiv:2504.07369, 2025)."], "caution": "Some of these results are doubtful; see the notes after them.", "structure": {"cell": {"a": 10.195, "b": 8.274, "c": 5.227, "beta": 95.09}, "sites": [["Cu", "8f", 0.2502, 0.1294, 0.2995], ["Ni", "4e", 0, 0.4257, 0.25], ["Pa", "4e", 0, 0.8395, 0.25], ["O", "8f", 0.1026, 0.4065, 0.9141], ["O", "8f", 0.1216, 0.0461, 0.051], ["O", "8f", 0.1203, 0.2758, 0.4445]], "relaxed_in": "r²SCAN+U (U = 3 eV on Cu and 2.4 eV on Ni)", "before_relaxation": {"source": "a calculated one from the Alexandria database", "space_group": "C2/c", "cell": {"a": 10.312, "b": 8.449, "c": 5.285, "beta": 93.64}, "sites": [["Cu", "8f", 0.2493, 0.1443, 0.2775], ["Ni", "4e", 0, 0.4231, 0.25], ["Pa", "4e", 0, 0.8414, 0.25], ["O", "8f", 0.1036, 0.3917, 0.9174], ["O", "8f", 0.1169, 0.0559, 0.0642], ["O", "8f", 0.1312, 0.2698, 0.4623]]}}, "values": {"formation_energy_eV_per_atom": -1.87, "energy_above_hull_meV_per_atom": 89, "band_gap_eV": 0.81, "gap_is_direct": false, "least_direct_gap_eV": 0.89, "density_g_per_cm3": 7.76, "volume_Å3_per_atom": 10.98, "magnetic_order": "antiferromagnetic", "kind_of_order_is_decided_in_this_method": true, "net_moment_μB_per_formula_unit": 0.0, "formation_energy_with_spin_orbit_eV_per_atom": -1.88, "band_gap_with_spin_orbit_eV": 0.8, "dimensions_of_bonding": 3, "is_polar": false, "nearest_neighbours_Å": {"Cu–O": 1.89, "Ni–O": 1.9, "Pa–O": 2.14}, "neighbours": {"Cu": "6 O (4 at 1.89 to 1.99, 1 at 2.42 and 1 at 2.74 Å) [distorted CuO₆ trigonal prism]", "Ni": "6 O (2 at 1.90, 2 at 1.96 and 2 at 2.13 Å) [NiO₆ octahedron, uneven bonds, angles 82 to 102°]", "Pa": "8 O at 2.14 to 2.41 Å", "O1": "2 Ni at 1.90 and 2.13 Å, 2 Cu at 1.97 and 2.74 Å and 1 Pa at 2.41 Å", "O2": "2 Cu at 1.89 and 2.42 Å and 2 Pa at 2.14 and 2.40 Å", "O3": "2 Cu at 1.96 and 1.99 Å, 1 Ni at 1.96 Å and 1 Pa at 2.30 Å"}, "shortest_distances_of_other_pairs_Å": {"Ni–Ni": 2.89, "Cu–Cu": 2.89, "Cu–Ni": 3.08, "Cu–Pa": 3.11, "Ni–Pa": 3.41, "Pa–Pa": 3.73}, "lowest_mixture_of_other_formulas": [{"formula": "CuO", "space_group": "C2/c", "share_of_atoms": 0.4, "formation_energy_eV_per_atom": -0.813, "structure_is_from": "the Materials Project"}, {"formula": "Pa2O5", "space_group": "R-3m", "share_of_atoms": 0.35, "formation_energy_eV_per_atom": -3.954, "structure_is_from": "our own calculations"}, {"formula": "Ni7O8", "space_group": "Fm-3m", "share_of_atoms": 0.214, "formation_energy_eV_per_atom": -1.166, "structure_is_from": "our own calculations"}, {"formula": "O2", "share_of_atoms": 0.036}], "energy_above_that_mixture_meV_per_atom": 89}, "notes_on_the_results": {"notes": ["Through its 6 O, Cu shares edges with 3 Cu, 2 Ni and 3 Pa, and corners with 2 Ni and 2 Pa. Through its 6 O, Ni shares edges with 4 Cu, 2 Ni and 3 Pa, and corners with 4 Cu. Through its 8 O, Pa shares edges with 6 Cu, 3 Ni and 2 Pa, and corners with 4 Cu.", "The formation energy is relative to Cu's fitted energy, Ni's fitted energy, tetragonal Pa and O₂'s fitted energy.", "Against the structure on which the magnetic orders were first compared, the lowest one's relaxation strains the crystal by up to 2.3% and shifts atoms by up to 0.12 Å.", "Occupations of the d shells' natural orbitals, out of 1 for each spin, with U = 3 eV on Cu and 2.4 eV on Ni: Cu, majority 1.00, 0.99 × 2, 0.98 × 2 and minority 1.00, 0.99 × 2, 0.98, 0.38; Ni, majority 1.00, 0.99 × 2, 0.98, 0.68 and minority 1.00 × 2, 0.99, 0.32, 0.21.", "The electrons with a U may settle in several states, and this is the lowest that a search found in this cell."]}, "run_times": {"relaxation_and_ground_state": ["The learned potential PET-OMat, first guess at the structure, which DFT may not use (20 atoms): 11 s on 4 vCPUs (AMD EPYC).", "r²SCAN+U single point, 3 runs (20 atoms): from 49 s (90 k-points, light settings) to 2.8 min (48 k-points, spin-polarised) on 4 vCPUs (Intel Xeon), summing to 6.3 min.", "r²SCAN+U single point, 28 runs (spin-polarised): from 8 s (20 atoms, 90 k-points, light settings) to 3.1 min (40 atoms, 90 k-points) on 16 vCPUs, summing to 28 min.", "r²SCAN+U search for the lowest filling of the orbitals, 2 runs (spin-polarised, light settings): 47 s (40 atoms, 6 k-points) and 3.9 min (20 atoms, 12 k-points) on 4 vCPUs (Intel Xeon).", "r²SCAN+U relaxation, 8 runs (spin-polarised): from 5.6 min (20 atoms, 180 k-points, 9 steps) to 52 min (20 atoms, 180 k-points, 21 steps) on 16 vCPUs (Intel Xeon), summing to 3.7 h.", "r²SCAN+U single point with band energies, 3 runs (40 atoms, spin-polarised): from 1.8 min (36 k-points, bands at 13 k-points) to 5.3 min (90 k-points, bands at 88 k-points) on 16 vCPUs (Intel Xeon), summing to 9.9 min.", "r²SCAN+U+SOC single point with band energies (40 atoms, 36 k-points, bands at 13 k-points): 7.6 min on 16 vCPUs (AMD EPYC).", "Together these used 71 vCPU-hours."]}}